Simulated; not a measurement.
{"formula": "ScV6Ge6", "space_group": "P6/mmm", "property": "electric field gradients and quadrupole couplings", "method": {"name": "r²SCAN", "program": "dft", "known_error": "In our tests on 74 crystals, 83 quadrupole couplings of various elements lay typically 10% from the measured ones, and within 25% four times in five, though small ones can be far off."}, "notes": ["The gradients are for atoms at rest. Vzz is the tensor's principal value of largest size. A coupling is the size of eQVzz/h, for the isotope's tabulated quadrupole moment Q (Stone, IAEA, INDC(NDS)-0833, 2021). A site's number counts its element's sites in the structure's order."], "caution": "Some of these results are doubtful; see the notes after them.", "values": {"sites": {"Sc": {"Vzz_1e21_V_per_m2": -1.72, "asymmetry": 0.0, "isotope": "45Sc", "quadrupole_coupling_size_MHz": 9.15, "highest_NQR_line_MHz": 1.96}, "V": {"Vzz_1e21_V_per_m2": -6.19, "asymmetry": 0.75, "Vzz_axis": "at right angles to c", "isotope": "51V", "quadrupole_coupling_size_MHz": 7.79, "highest_NQR_line_MHz": 1.57}, "Ge1": {"Vzz_1e21_V_per_m2": -14.3, "asymmetry": 0.0, "isotope": "73Ge", "quadrupole_coupling_size_MHz": 67.6, "highest_NQR_line_MHz": 11.3}, "Ge2": {"Vzz_1e21_V_per_m2": -18.4, "asymmetry": 0.0, "isotope": "73Ge", "quadrupole_coupling_size_MHz": 87.1, "highest_NQR_line_MHz": 14.5}, "Ge3": {"Vzz_1e21_V_per_m2": 9.3, "asymmetry": 0.0, "isotope": "73Ge", "quadrupole_coupling_size_MHz": 44.1, "highest_NQR_line_MHz": 7.35}}}, "structure": {"cell": {"a": 5.167, "c": 8.423}, "sites": [["Sc", "1a", 0, 0, 0], ["V", "6i", 0.5, 0, 0.2501], ["Ge", "2c", "1/3", "2/3", 0], ["Ge", "2d", "1/3", "2/3", 0.5], ["Ge", "2e", 0, 0, 0.3271]], "relaxed_in": "r²SCAN", "starting_structure": "a calculated one, made by putting other elements into a structure from the Materials Project or the Crystallography Open Database and relaxing it with the learned potential PET-OMat"}, "ground_state": {"method": "r²SCAN", "program": "dft", "energy_above_hull_meV_per_atom": 1, "magnetic_order": "none"}, "notes_on_the_results": {"notes": ["By Löwdin's projections, V's d orbitals hold 4.03 electrons, and dxy + dx²−y² − (dxz + dyz)/2 − dz² is −0.21, with z along the axis of Vzz. These counts move charge from anions to cations, so they compare only between sites with like neighbours, and to about 0.03 electron. A positive imbalance makes Vzz more positive, but uneven p orbitals, which aren't counted, often outweigh it.", "At Sc, Ge1, Ge2 and Ge3, a coarser mesh of k-points may change the gradient by up to a quarter, or by 0.04 × 10²¹ V/m² where it is small."]}, "run_times": {"this_property": ["r²SCAN single point with electric field gradients (13 atoms, 1,152 k-points): 10 s on 16 vCPUs (AMD EPYC).", "r²SCAN single point with electric field gradients (13 atoms, 600 k-points): 17 s on 4 vCPUs (AMD EPYC).", "r²SCAN single point (13 atoms, 600 k-points): 25 s on 4 vCPUs (AMD EPYC).", "Together these used 5.5 vCPU-minutes."]}}